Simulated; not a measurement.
{"formula": "La4Ge2Te", "space_group": "I-42d", "property": "relaxed structure and formation energy", "method": {"name": "r²SCAN", "program": "dft", "known_error": "On alloys and other crystals with few anions or none in our tests, it missed measured formation enthalpies by 0.05 eV per atom and volumes by 1.5% on average. Its competing phases and elements may have used any of our builds. Put on one zero, their energies agreed within 0.13 meV per atom in nine of ten, but about one magnetic run in fifty ended in another state."}, "notes": ["A learned potential took the relaxation's first steps, and DFT finished it. No distortion of lower symmetry was looked for, except any that an order of spins or orbitals brings, so the crystal may be unstable against one.", "The values with spin–orbit coupling rest on a further run, with no atom moved and the spins started along c. All the others leave it out.", "The hull is built from a list of measured and predicted phases of these elements, in the same method. Most of those were relaxed by a learned potential and then loosely by DFT, which in a few left the potential's cell as it was.", "The states at the Fermi level are averaged over about 0.1 eV.", "The formation energy is relative to double hcp La, diamond Ge and trigonal Te.", "Our list of phases has no other structure of this formula, so none was compared."], "caution": "Some of these results are doubtful; see the notes after them.", "values": {"formation_energy_eV_per_atom": -1.165, "energy_above_hull_meV_per_atom": 36, "cohesive_energy_eV_per_atom": 4.84, "band_gap_eV": 0.0, "states_at_fermi_level_per_eV_per_atom": 0.84, "unenhanced_sommerfeld_coefficient_mJ_per_K2_per_mol_of_atoms": 1.98, "density_g_per_cm3": 6.44, "volume_Å3_per_atom": 30.53, "magnetic_order": "ferromagnetic", "kind_of_order_is_decided_in_this_method": false, "net_moment_μB_per_formula_unit": 1.59, "formation_energy_with_spin_orbit_eV_per_atom": -1.164, "band_gap_with_spin_orbit_eV": 0.0, "states_at_fermi_level_with_spin_orbit_per_eV_per_atom": 0.83, "dimensions_of_bonding": 3, "is_polar": false, "nearest_neighbours_Å": {"La–Ge": 3.03, "La–Te": 3.24}, "neighbours": {"La": "4 Ge at 3.03 to 3.44 Å, 2 Te at 3.24 and 3.50 Å and 3 La (1 at 3.58, 1 at 3.59 and 1 at 3.93 Å)", "Ge": "8 La at 3.03 to 3.44 Å", "Te": "8 La (4 at 3.24 and 4 at 3.50 Å)"}, "lowest_mixture_of_other_formulas": [{"formula": "La3GeTe2", "space_group": "Fddd", "share_of_atoms": 0.429, "formation_energy_eV_per_atom": -1.659, "structure_is_from": "Alexandria"}, {"formula": "La4Ge3", "space_group": "I-43d", "share_of_atoms": 0.333, "formation_energy_eV_per_atom": -0.974, "structure_is_by_analogy": true}, {"formula": "La7Ge3", "space_group": "P6_3mc", "share_of_atoms": 0.238, "formation_energy_eV_per_atom": -0.696, "structure_is_from": "Alexandria"}], "energy_above_that_mixture_meV_per_atom": 36}, "structure": {"cell": {"a": 9.525, "c": 9.422}, "sites": [["La", "16e", 0.0706, 0.1747, 0.319], ["Ge", "8d", 0.3662, 0.25, 0.125], ["Te", "4a", 0, 0, 0]], "relaxed_in": "r²SCAN", "before_relaxation": {"source": "a calculated one from the Alexandria database", "space_group": "I-42d", "cell": {"a": 9.483, "c": 9.392}, "sites": [["La", "16e", 0.0716, 0.1749, 0.3151], ["Ge", "8d", 0.3675, 0.25, 0.125], ["Te", "4a", 0, 0, 0]]}}, "notes_on_the_results": {"notes": ["The relaxed crystal is itself among the listed phases, one from Alexandria.", "The magnetic order is undecided, since the lowest states are too close to rank with confidence. DFT often gives a metal weak moments that the real one lacks, so this one's may not be real."]}, "run_times": {"relaxation_and_ground_state": ["The learned potential PET-MAD, first guess at the structure, which DFT may not use (14 atoms): 10 s on 4 vCPUs (AMD EPYC).", "r²SCAN single point, 3 runs (14 atoms): from 26 s (5×5×5 k-mesh, light settings) to 53 s (6×6×6 k-mesh) on 4 vCPUs (AMD EPYC), summing to 1.9 min.", "r²SCAN single point, 8 runs (14 atoms, spin-polarised): from 18 s to 64 s (both of those: 5×5×5 k-mesh, light settings) on 16 vCPUs (AMD EPYC), summing to 4.4 min.", "r²SCAN relaxation, 2 runs (14 atoms, 5×5×5 k-mesh): 23 s (5 steps) and 73 s (spin-polarised, 6 steps) on 16 vCPUs (AMD EPYC).", "r²SCAN single point with band energies (14 atoms, 6×6×6 k-mesh, bands at 59 k-points, spin-polarised): 65 s on 16 vCPUs (AMD EPYC).", "r²SCAN single point with density of states (14 atoms, 45 k-points, 360-point k-mesh for the density of states, spin-polarised): 46 s on 16 vCPUs (AMD EPYC).", "r²SCAN+SOC single point with density of states (14 atoms, 45 k-points, 360-point k-mesh for the density of states): 2.4 min on 16 vCPUs (AMD EPYC).", "Together these used 2.9 vCPU-hours."]}}